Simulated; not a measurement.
{"formula": "FePt12Cu3", "space_group": "P4/mmm", "property": "orbital make-up of the electronic states", "method": {"name": "r²SCAN, with Löwdin's projections of the states", "program": "our DFT code", "known_error": "In our tests on 61 crystals, our DFT code and VASP agreed within 0.05 eV on a centre and 1 point on a share nine times in ten, but another choice of orbitals often changes a share by 10 to 60% of itself, and typically moves a centre by 0.1 eV, or by 0.3 for an early metal's d and 0.7 for a metal's p."}, "notes": ["Our DFT code projects the states on free atoms' orbitals, made orthogonal by Löwdin's method, and our own script averages over energy, so counts and shares are approximate.", "A shell's centre is the mean energy of the middle 80% of its filled states, over all its element's atoms, and its marks are the means around their 10% and 90% points. Its count includes its share of the bonds, so a formally empty shell has one too.", "Energies are from the Fermi level, and states are counted down to −12 eV. A shell may have gaps between its marks, so its centre is a mean and needn't be a level. Weight in a distant band can pull a mark far out, and the centre too.", "Densities of states are of both spins, and are converged to about 5%, except beside narrow peaks and in dips. Those at the Fermi level are averaged over about 0.1 eV, so beside a steep edge they take in its tail.", "The rest of the states lies in shells that aren't named, such as most elements' outer s, or in no orbital, as between the atoms. Most metals' empty p shells aren't projected on, so their neighbours' counts and shares take in part of that weight.", "These states are calculated without spin–orbit coupling, which would split Pt 5d.", "The remaining notes are on the crystal's structure and ground state.", "r²SCAN puts the magnetic metals Cr, Fe and Co too low in energy beside many of their compounds, so one that has been made can seem unstable, most of all where that element is among its competing phases.", "r²SCAN can give a metal moments that are too large, or that the real one lacks, and can choose the wrong order."], "caution": "The crystal's structure or ground state is in some doubt; see the notes after the results.", "structure": {"cell": {"a": 3.873, "c": 15.444}, "sites": [["Fe", "1a", 0, 0, 0], ["Pt", "1c", 0.5, 0.5, 0], ["Pt", "1d", 0.5, 0.5, 0.5], ["Pt", "2h", 0.5, 0.5, 0.2503], ["Pt", "4i", 0, 0.5, 0.1245], ["Pt", "4i", 0, 0.5, 0.3753], ["Cu", "1b", 0, 0, 0.5], ["Cu", "2g", 0, 0, 0.251]], "relaxed_in": "r²SCAN", "starting_structure": "a calculated one from the Alexandria database"}, "values": {"filled_shells": {"Fe 3d": {"electrons_per_atom": 6.4, "centre_eV": -4.15, "lower_mark_eV": -6.2, "upper_mark_eV": -1.4}, "Pt 5d": {"electrons_per_atom": 9.0, "centre_eV": -3.51, "lower_mark_eV": -6.1, "upper_mark_eV": -0.9}, "Cu 3d": {"electrons_per_atom": 9.7, "centre_eV": -2.32, "lower_mark_eV": -4.1, "upper_mark_eV": -0.9}}, "states_at_the_fermi_level_per_eV_per_atom": 0.87, "mean_states_per_eV_per_atom_in_ranges_from_the_fermi_level": {"−1.5 to 0 eV": 1.27, "−0.3 to 0 eV": 0.74, "0 to 0.3 eV": 0.82, "0 to 1.5 eV": 0.58}, "shares_at_the_fermi_level_percent": {"Pt 5d": 72, "Cu 3d": 7, "Fe 3d": 6, "the rest": 15}, "states_at_the_fermi_level_per_eV_per_atom_of_its_element": {"Fe 3d": 0.81, "Pt 5d": 0.83, "Cu 3d": 0.34}}, "ground_state": {"method": "r²SCAN", "program": "our DFT code", "energy_above_hull_meV_per_atom": 5, "magnetic_order": "ferromagnetic", "kind_of_order_is_decided_in_this_method": false}, "notes_on_the_results": {"notes": ["Within 1.5 eV of the Fermi level the density of states, per eV and atom and averaged over about 0.1 eV, is highest (2.06) at −0.85 eV. Within 1.5 eV of the Fermi level it is lowest (0.27) at the upper end of that range.", "The remaining notes are on the crystal's structure and ground state.", "The magnetic order is undecided, since the lowest states are too close to rank with confidence."]}, "run_times": {"this_property": ["Our DFT code, r²SCAN single point with density of states (16 atoms, 243 k-points, 1,445-point k-mesh for the density of states, spin-polarised): 79 s on 16 vCPUs (AMD EPYC)."]}}